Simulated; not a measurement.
{"formula": "Ba2Zn4GaSn3", "space_group": "P-4m2", "property": "orbital make-up of the electronic states", "method": {"name": "r²SCAN, with Löwdin's projections of the states", "program": "our DFT code", "known_error": "In our tests on 61 crystals, our DFT code and VASP agreed within 0.05 eV on a centre and 1 point on a share nine times in ten, but another choice of orbitals often changes a share by 10 to 60% of itself, and typically moves a centre by 0.1 eV, or by 0.3 for an early metal's d and 0.7 for a metal's p."}, "notes": ["Our DFT code projects the states on free atoms' orbitals, made orthogonal by Löwdin's method, and our own script averages over energy, so counts and shares are approximate.", "A shell's centre is the mean energy of the middle 80% of its filled states, over all its element's atoms, and its marks are the means around their 10% and 90% points. Its count includes its share of the bonds, so a formally empty shell has one too.", "In our tests against measurement (in arXiv:1505.05245 and arXiv:2007.11150), r²SCAN put the d states of Zn and Cd 1.6 to 3.2 eV too high.", "Energies are from the Fermi level, and states are counted down to −17 eV. A shell may have gaps between its marks, so its centre is a mean and needn't be a level. Weight in a distant band can pull a mark far out, and the centre too.", "Densities of states are of both spins, and are converged to about 5%, except beside narrow peaks and in dips. Those at the Fermi level are averaged over about 0.1 eV, so beside a steep edge they take in its tail.", "The rest of the states lies in shells that aren't named, such as most elements' outer s, or in no orbital, as between the atoms. Most metals' empty p shells aren't projected on, so their neighbours' counts and shares take in part of that weight.", "The empty d shell of Ba is projected on for the shares, and not for the counts.", "The d shell of Ba is wide enough to take in part of the neighbours' states, so its weight at the Fermi level can be too high.", "These states are calculated without spin–orbit coupling, which would split Ba 5p and Sn 5p."], "values": {"filled_shells": {"Ba 5p": {"electrons_per_atom": 6.0, "centre_eV": -13.68, "lower_mark_eV": -13.8, "upper_mark_eV": -13.1}, "Zn 3d": {"electrons_per_atom": 10.0, "centre_eV": -7.49, "lower_mark_eV": -7.8, "upper_mark_eV": -7.2}, "Ga 4s": {"electrons_per_atom": 1.6, "centre_eV": -5.57, "lower_mark_eV": -8.6, "upper_mark_eV": -1.6}, "Ga 4p": {"electrons_per_atom": 2.7, "centre_eV": -2.49, "lower_mark_eV": -7.7, "upper_mark_eV": -0.4}, "Sn 5s": {"electrons_per_atom": 1.7, "centre_eV": -7.39, "lower_mark_eV": -9.2, "upper_mark_eV": -3.3}, "Sn 5p": {"electrons_per_atom": 3.8, "centre_eV": -2.38, "lower_mark_eV": -6.0, "upper_mark_eV": -0.6}}, "states_at_the_fermi_level_per_eV_per_atom": 0.31, "mean_states_per_eV_per_atom_in_ranges_from_the_fermi_level": {"−1.5 to 0 eV": 0.45, "−0.3 to 0 eV": 0.3, "0 to 0.3 eV": 0.28, "0 to 1.5 eV": 0.24}, "shares_at_the_fermi_level_percent": {"Sn 5p": 42, "Ba 5d": 20, "Ga 4p": 16, "Ga 4s": 3, "Sn 5s": 2, "Zn 3d": 1, "the rest": 14}, "states_at_the_fermi_level_per_eV_per_atom_of_its_element": {"Ba 5d": 0.31, "Zn 3d": 0.011, "Ga 4s": 0.099, "Ga 4p": 0.5, "Sn 5s": 0.025, "Sn 5p": 0.43}}, "structure": {"cell": {"a": 4.669, "c": 11.311}, "sites": [["Ba", "2g", 0, 0.5, 0.2473], ["Zn", "1a", 0, 0, 0], ["Zn", "1b", 0.5, 0.5, 0], ["Zn", "2g", 0, 0.5, 0.6287], ["Ga", "1c", 0.5, 0.5, 0.5], ["Sn", "1d", 0, 0, 0.5], ["Sn", "2g", 0, 0.5, 0.8692]], "relaxed_in": "r²SCAN", "starting_structure": "a calculated one from the Alexandria database"}, "ground_state": {"method": "r²SCAN", "program": "our DFT code", "energy_above_hull_meV_per_atom": 13, "magnetic_order": "none"}, "notes_on_the_results": {"notes": ["Within 1.5 eV of the Fermi level the density of states, per eV and atom and averaged over about 0.1 eV, is highest (0.59) at −1.05 eV. It stays above half of that from −2.63 to −0.18 eV, which reaches beyond those 1.5 eV. Within 1.5 eV of the Fermi level it is lowest (0.083) at +0.40 eV."]}, "run_times": {"this_property": ["Our DFT code, r²SCAN single point with density of states, 2 runs (10 atoms, 256 k-points, 1,176-point k-mesh for the density of states): 41 to 45 s each on 16 vCPUs (AMD EPYC).", "Of these, the runs added for the analysis of the shells (methods run: r²SCAN) used 11 vCPU-minutes.", "Of these, the runs added for the analysis of the Fermi level (methods run: r²SCAN) used 12 vCPU-minutes.", "A calculation may also rest on runs that weren't added for it."]}}